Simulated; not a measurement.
{"formula": "ScPt3", "space_group": "Pm-3m", "property": "relaxed structure and ground state", "method": {"name": "PBE0", "program": "dft", "in_general": "The crystal is relaxed with density functional theory in a plane-wave PAW code, using PBE0, a hybrid functional with a quarter of exact exchange, with spin. DFT starts from a learned potential's guess (PET-MAD or PET-OMat) where that lies near the starting structure, and from the starting structure too where the guess goes far. A few collinear magnetic orders are tried wherever a moment survives, and the relaxation keeps the starting symmetry unless such an order lowers it. All this is at 0 K, for perfectly ordered crystals, without zero-point energy, spin–orbit coupling, a Hubbard U or long-range dispersion forces. Here r²SCAN relaxes each crystal first and searches its magnetic orders. PBE0 then relaxes it again on a coarser k-mesh, and its energy is corrected to the usual mesh by the change that r²SCAN shows between the two. In HSE06, where we tested it, that leaves an error of about 2 meV per atom in an insulator, and up to 20 in a metal. Where both functionals give a crystal no moments and a gap of over 0.15 eV, and r²SCAN shows that the coarser mesh displaces its structure, that is corrected in the same way."}, "notes": ["PBE0 began from r²SCAN's result, and ran on a coarser k-mesh. Its energy is corrected to the usual mesh by the change that r²SCAN shows between the two, which in a metal leaves it uncertain by 5 to 20 meV per atom."], "values": {"volume_Å3_per_atom": 15.65, "density_g_per_cm3": 16.72, "formation_energy_eV_per_atom": -1.183, "band_gap_eV": 0.0, "magnetic_order": "ferromagnetic", "net_spin_moment_μB_per_formula_unit": 0.25, "largest_atomic_spin_moment_μB": 0.1}, "structure": {"cell": {"a": 3.971}, "sites": [["Sc", "1a", 0, 0, 0], ["Pt", "3c", 0, 0.5, 0.5]], "relaxed_in": "PBE0", "starting_structure": "a measured one from the Crystallography Open Database", "before_relaxation": {"space_group": "Pm-3m", "cell": {"a": 3.954}, "sites": [["Sc", "1a", 0, 0, 0], ["Pt", "3c", 0, 0.5, 0.5]]}}, "measured": ["Measured at an unlisted temperature: a = 3.954 Å (Bronger, Journal of the Less-Common Metals 12, 63, 1967; COD 1523300). The relaxed volume is 1.3% larger."], "notes_on_the_results": {"notes": ["Relaxed ScPt₃: space group Pm-3m, 4 atoms in the primitive cell, 15.65 Å³ per atom, 16.72 g/cm³", "Neighbours: Sc has 12 Pt at 2.81 Å [cuboctahedron]. Pt has 4 Sc at 2.81 Å and 8 Pt at 2.81 Å [cuboctahedron]. The shortest Sc–Sc distance is 3.97 Å.", "Formation energy: −1.183 eV per atom, from hcp Sc (space group P6_3/mmc, ferromagnetic in the lowest state that our search found in PBE0, unlike the real metal) and fcc Pt (space group Fm-3m, ferromagnetic in the lowest state that our search found in PBE0, unlike the real metal).", "Magnetism: ferromagnetic, with a net moment of 0.25 μB per formula unit (μ₀M = 0.047 T). The moments within atomic spheres, whose radii are about 0.4 of each atom's shortest bond and so grow with it, are Pt 0.10 μB. r²SCAN gives smaller moments or none. These came from a start with parallel high spins in PBE0, which ended 3 meV per atom below its run from r²SCAN's state, before any atom moved. Opposed spins of that size weren't tried, so they may lie lower.", "r²SCAN had relaxed the crystal to 15.74 Å³ per atom.", "Band gap (PBE0): none, so it is a metal."]}, "run_times": {"this_calculation": ["r²SCAN single point, 10 runs (4 atoms): from 3 s (500 k-points) to 11 s (500 k-points, spin-polarised, light settings) on 4 vCPUs, summing to 61 s.", "r²SCAN relaxation, 2 runs (4 atoms, 5 steps): 16 s (686 k-points) and 29 s (3,456 k-points) on 4 vCPUs (Intel Xeon).", "PBE0 single point, 3 runs (4 atoms, 500 k-points): from 40 s to 2.1 min (spin-polarised) on 16 vCPUs, summing to 3.6 min.", "PBE0 relaxation, 2 runs (4 atoms, 500 k-points, 4 steps): 1.7 min and 3.3 min (spin-polarised) on 16 vCPUs.", "Together these used 2.4 vCPU-hours."]}}